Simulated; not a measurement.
{"formula": "CuInS2", "space_group": "P-4m2", "property": "point defect", "of": {"defect": "interstitial H"}, "method": {"name": "DD-RSH-CAM supercell at one k-point, with the atoms relaxed from where r²SCAN left them after a search in PBEsol, and corrected for its size, with r²SCAN's changes of energy in a larger supercell of 96 atoms", "program": "VASP 6.6.1, with our DFT code for the band gap and the permittivities, and pydefect 0.10.1 for the correction", "known_error": "Hydrogen's levels were 0.13 eV from measured ones on average in eight semiconductors; those tests had no larger supercell and no relaxation in the hybrid."}, "notes": ["Charges from +1 to −1 were calculated, in a supercell of 48 atoms whose images lie 10.4 Å apart. There, at one mean-value k-point, away from Γ, VASP relaxed 15 defect structures with PBEsol, and then, with r²SCAN, the best at each charge that the defect held. A relaxation stops, often at its first step in the second functional, once it is predicted to gain under 4 meV more in the first or 8 meV in the second, and that gain is counted. One that runs out of steps may have up to 50 meV left. The size correction (after Kumagai and Oba) uses a static permittivity of 11.7 to 12.3 by axis. Across a direct gap of only 0.32 eV that permittivity may be too large, and so the correction too small.", "Only its likeliest places were calculated, so a lower one may have been missed. Only the nearest neighbours are listed, so longer bonds may be left out.", "The remaining notes are on the crystal's structure and ground state.", "r²SCAN puts Cu's and Ag's filled d levels too high, so such a compound's gap is typically 0.6 to 1.1 eV too narrow, and can close."], "caution": "Some of these results are doubtful; see the notes after them.", "structure": {"cell": {"a": 3.932, "c": 5.49}, "sites": [["Cu", "1a", 0, 0, 0], ["In", "1c", 0.5, 0.5, 0.5], ["S", "2g", 0, 0.5, 0.2222]], "relaxed_in": "r²SCAN", "starting_structure": "a calculated one from the Open Quantum Materials Database"}, "values": {"host_band_gap_eV": 1.68, "stable_charges": [1, -1], "further_charges_may_be_stable": true, "transition_levels": [{"charges": "+1/-1", "above_valence_band_eV": 1.61, "below_conduction_band_eV": 0.07}]}, "ground_state": {"method": "r²SCAN", "program": "our DFT code", "energy_above_hull_meV_per_atom": 0, "magnetic_order": "none"}, "notes_on_the_results": {"notes": ["VASP then relaxed the perfect cell and three of the defect's structures in DD-RSH-CAM, on the same lattice. The perfect cell's atoms moved by up to 0.08 Å, which gained 0.32 eV, and the defect's structures were given the same moves beforehand. The valence-band top is the perfect cell's highest level, moved by r²SCAN's step from its k-point to the true top. The gap of 1.68 eV is DD-RSH-CAM's by our DFT code on r²SCAN's structure, plus the 0.11 eV by which relaxing widened it at the cell's k-point. DD-RSH-CAM's share of exact exchange falls from 100% at short range to 11% at long range, which is the inverse of the crystal's electronic permittivity, and is half way between at 0.4 Å. In our tests DD-RSH-CAM gives Cu₂O its measured gap, but makes those of CuCl, CuBr and CuI 0.5 to 0.8 eV too wide.", "With r²SCAN, VASP also relaxed the states that are stable or nearly so in a larger supercell, of 96 atoms whose images lie 13.5 Å apart, and corrected them likewise. That changed their energies by +0.01 eV at +1 and +0.04 eV at −1. DD-RSH-CAM wasn't run in that cell, and its energies at those charges are given the same changes.", "As the Fermi level rises through the gap, the defect's charge goes from +1 to −1. (+1/−1) lies 1.61 eV above the valence-band top and 0.07 eV below the conduction-band bottom. It takes more than one electron at once, but there the charge 0 lies 0.06 eV higher by a hydrogen-like estimate, so near that a negative U isn't shown.", "Counting from the valence-band top, the study from r²SCAN's energies, in HSE06's gap of 1.1 eV, has (+1/0) shallow, about 0.011 eV from the conduction-band bottom by a hydrogen-like model; (0/−1) at 1.12 eV. That puts (0/−1) 0.00 eV below HSE06's conduction-band bottom.", "At a charge of +1, it has 1 S at 1.35 Å, and one Cu atom has moved 0.8 Å away from it. At a charge of −1, it has 2 In at 1.95 Å.", "In DD-RSH-CAM some of the charge is in a band at a charge of 0, so that state is left out.", "The defect's own relaxation in DD-RSH-CAM gained 0.09 eV at +1 and 0.07 eV at −1.", "From H₂ gas at 1000 K and 1 bar, whatever else that would form, H⁺ costs 0.53 eV with the Fermi level at the valence-band top.", "A charge of 0 came out stable in r²SCAN, and here its energy is only an estimate, so the level that skips it may be false.", "The level (+1/−1) lies so near the conduction-band bottom that the charge −1 may not be stable.", "Another form of this crystal is 1 meV per atom lower, so this one may be unstable to a distortion that this supercell can't hold."]}, "run_times": {"this_property": ["Our DFT code, r²SCAN DFPT permittivity and Born charges with their ground state (4 atoms, 490 k-points, 5,415-point k-mesh for the density and further k-points of its own for the field's response): 59 s on 4 vCPUs (AMD EPYC).", "Our DFT code, RPA@r²SCAN dielectric matrix at one q-point with its ground state (4 atoms, 4 k-points, 762 empty bands, 150 eV screening cutoff): 6 s on 4 vCPUs (AMD EPYC).", "Our DFT code, DD-RSH-CAM single point (4 atoms, 245 k-points): 38 s on 16 vCPUs (AMD EPYC).", "Our DFT code, DD-RSH-CAM's screened stand-in single point with band energies (4 atoms, 245 k-points, bands at 4 k-points): 56 s on 16 vCPUs (AMD EPYC).", "Our DFT code, r²SCAN single point (4 atoms, 96 k-points): 11 s on 4 vCPUs (AMD EPYC 7R43).", "Our DFT code, HSE06 single point with band energies (4 atoms, 245 k-points, bands at 4 k-points): 37 s on 16 vCPUs (AMD EPYC).", "Our DFT code, r²SCAN single point with band energies (4 atoms, 216 k-points, bands at 4 k-points): 7 s on 4 vCPUs (AMD EPYC).", "Our DFT code, r²SCAN DFPT Γ-point phonons, permittivity and Born charges with their ground state (4 atoms, 490 k-points, 5,415-point k-mesh for the density and further k-points of its own for the field's response): 2.0 min on 4 vCPUs (Intel Xeon Platinum 8488C).", "pydefect, finite-size charge corrections, 19 runs: 2 to 3 s each on 4 vCPUs, summing to 44 s.", "Its runs, timed or not, include those on the perfect crystal, and the semilocal search for the defect's structures."]}}